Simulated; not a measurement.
{"material": "amorphous Ge₃₅Sb₃₄Se₃₁", "family": "selector and phase-change alloys", "design": {"base": "Ge", "second": "Sb", "second_percent": 34, "third": "Se", "third_percent": 31, "fourth": null, "fourth_percent": 0}, "nominal_atomic_percent": {"Ge": 35.0, "Sb": 34.0, "Se": 31.0}, "method": "A learned potential (a NEP) cooled 6 melts of about 100 atoms (starting temperature 1200 K) at 0.7 K/ps, under 0.3 GPa, and another, PET-MAD, annealed them. r²SCAN+rVV10 then relaxed each glass's atoms and volume at 0 K. The melts were cooled under a load, which was chosen to bring six trial glasses near their measured densities. So fast a quench leaves more disorder than a real glass has, and the composition may really crystallise or unmix. The cells were relaxed in r²SCAN+rVV10 at one k-point, without spin, first by VASP and then more tightly by our DFT code, which moved a cell's atoms by up to 0.07 Å. The density, the neighbours, the spectrum and HSE06's levels are our DFT code's, of the cells as it left them. The moduli, the formation energy and any dielectric constant are VASP's, of the cells as VASP had left them. A cell counts as relaxed if no force is over 0.15 eV/Å. A learned potential proposes how the ions follow a strain or a field, and directions in which it slides are pinned. That can leave one cell's modulus a fifth too high. The moduli are Voigt's averages, an upper bound. Neighbours are counted within 0.4 Å of the sum of their covalent radii but not across four-membered rings, and their means are over the atoms. The mean bond length averages each kind of bond's median. The formation energy is from the elements' crystals and molecules, whose runs had their own cutoff and k-meshes, with no correction. The electrons' responses are plain r²SCAN's. The spectrum is our DFT code's, of independent electrons on a 2×2×2 mesh, with the empty bands raised by HSE06's shift. Tauc's line is fitted where α is 100,000 to 400,000 per cm. The index is at 1550 nm, from that spectrum alone. The index leaves out the defects' absorption, below the Tauc gap or under 0.25 eV in r²SCAN. A nearly gapless cell's index can be a fifth from the others'. In plain r²SCAN the mean gap of the cells is 0.40 eV at Γ, but 0.18 eV on the spectrum's mesh, so a gap at Γ can overstate a cell's band gap.", "check_against_measurements": {"summary": "Against measurements on chalcogenide films and glasses, this method's mean error, and its root-mean-square error in a change, were: density 3% low and 4% (32 cases, and 1 with no value); Young's modulus 14% low and 20% (32 cases); index 7% high and 11% (18 cases); dielectric constant κ 4% high and 24% (8 cases, and 2 with no value); Tauc gap 22% low and 29% (27 cases). Over amorphous materials of all sorts, they were 1% high and 2% for 50 bond lengths, and 1% high and 13% for 53 coordination numbers. Between like materials the Tauc gap did no better than predicting no change. There were too few cases to judge dielectric constant κ. No formation energy or thermal conductivity was compared. The check didn't have our DFT code's relaxation, spectra and levels, so the errors with those are untested.", "properties": {"density": {"bar": "met", "least_change_taken_as_resolved": "10%"}, "Young's modulus": {"bar": "missed, with an error in a change of 20%, against a bar of 13% and 44% for predicting no change", "least_change_taken_as_resolved": "22%"}, "refractive index": {"bar": "missed, with an error in a change of 11%, against a bar of 3.5% and 22% for predicting no change", "least_change_taken_as_resolved": "13%"}, "mean bond length": {"bar": "missed, with an error in a change of 2.7% among films, against a bar of 2% and 22% for predicting no change", "least_change_taken_as_resolved": "4%"}, "mean coordination number": {"bar": "missed, with an error in a change of 13% (15% among films), against a bar of 10% and 69% for predicting no change", "least_change_taken_as_resolved": "17%"}}, "failed": {"Tauc gap, between like materials": "an error in a change of 29%, against a bar of 9% and 24% for predicting no change"}}, "density_g_per_cm3": {"mean": 5.37, "standard_error": 0.026, "cells": 6}, "youngs_modulus_gpa": null, "refractive_index": {"mean": 4.6, "standard_error": 0.033, "cells": 6}, "tauc_gap_ev": {"mean": 0.414, "standard_error": 0.048, "cells": 6}, "mean_coordination": {"mean": 3.083, "standard_error": 0.021, "cells": 6}, "mean_bond_length_angstrom": {"mean": 2.608, "standard_error": 0.003, "cells": 6}, "formation_energy_ev_per_atom": {"mean": -0.012, "standard_error": 0.003, "cells": 6}, "reuss_lower_bound_on_youngs_modulus_gpa": null, "neighbours": {"Ge": {"Ge": {"number": 1.286, "median_distance_angstrom": 2.499}, "Sb": {"number": 1.095, "median_distance_angstrom": 2.696}, "Se": {"number": 1.438, "median_distance_angstrom": 2.428}}, "Sb": {"Ge": {"number": 1.127, "median_distance_angstrom": 2.696}, "Sb": {"number": 1.52, "median_distance_angstrom": 2.898}, "Se": {"number": 0.505, "median_distance_angstrom": 2.646}}, "Se": {"Ge": {"number": 1.624, "median_distance_angstrom": 2.428}, "Sb": {"number": 0.554, "median_distance_angstrom": 2.646}}}, "spectrum": {"note": "Near and below the gap it includes the defect states that so fast a quench leaves. There one cell's transition can dominate, and so coarse a mesh can exaggerate it. Points that those lowest transitions dominate are left out.", "photon_energy_ev": [0.9, 1.4, 1.9, 2.4, 2.9, 3.4], "epsilon_2": [8.146, 11.114, 13.697, 15.669, 16.12, 15.831]}, "each_cells_hse06_gap_between_levels_at_gamma_ev": [0.498, 0.497, 0.68, 0.743, 0.531, 0.604], "hse06_shift_of_the_spectrum_ev": 0.261, "each_cells_refractive_index": [4.704, 4.473, 4.643, 4.549, 4.594, 4.663], "notes_on_the_results": {"why_null": "Values of youngs_modulus_gpa and reuss_lower_bound_on_youngs_modulus_gpa that aren't known to be sound are left out.", "remarks": ["Cell 1 gave no response to a field. As VASP had left it, its Born charges missed their sum rule by over 0.1 e an atom, as a stalled run's can, and it is left out.", "Cell 2 gave no response to a field. As VASP had left it, its ε∞ was very uneven or far too large, as a level in the gap can make it, and is left out.", "Cell 3 gave no response to a field. As VASP had left it, its Born charges missed their sum rule by over 0.1 e an atom, as a stalled run's can, and it is left out.", "HSE06's highest filled and lowest empty levels at Γ may be a defect's.", "HSE06's shift is how much further apart it puts the six levels on each side of the gap, on average, than r²SCAN does.", "Tauc's line is fitted to the cells' mean r²SCAN spectrum of independent electrons, raised by HSE06's shift, where α is 100,000 to 400,000 cm⁻¹.", "The cells that have a spectrum have a mean density of 5.370 g/cm³.", "These cells' mean spectrum absorbs at the index's wavelength (α is about 70,000 cm⁻¹), so that figure is the real part."]}, "run_times": ["melt and quench on a learned NEP in LAMMPS, and an anneal on PET-MAD-S 1.6, 6 runs (100 atoms): 986 to 1,136 s each on 4 vCPUs (AMD EPYC).", "r²SCAN+rVV10 relaxation in our DFT code, 6 runs (100 atoms): 76 to 94 s each on 8 vCPUs (AMD EPYC).", "r²SCAN optical spectrum and HSE06 levels in our DFT code, 6 runs (100 atoms): 129 to 293 s each on 16 vCPUs (AMD EPYC, Intel Xeon)."]}